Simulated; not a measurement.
{"formula": "La3CuO6", "space_group": "P2/m", "property": "large polarons", "method": {"name": "r²SCAN, by Fröhlich's model and Feynman's solution of it, from the band masses, the Born charges and the vibrations at Γ", "program": "dft", "known_error": "In our tests on six simple semiconductors and halides, the electrons' coupling lay within 20% of the value that follows from measurements in five (listed by Devreese, arXiv:cond-mat/0004497) and was half of it in CuCl (whose measured phonon we took from memory), and holes, edges of d or f bands and compounds of Pb, Bi or Po weren't tested."}, "notes": ["Masses are in electron masses, at the polar phonons' energy from each band edge, and α is the Fröhlich coupling. The model leaves out short-range forces, which can trap a carrier whatever its α.", "Here k is in the reciprocal vectors of the cell that is given.", "The remaining notes are on the crystal's structure and ground state.", "In our tests on oxides and fluorides of Cu or Ag that is beyond divalent, the gap in r²SCAN was typically 45 to 65% narrower than HSE06's, which may itself be too wide."], "caution": "Some of these results are doubtful; see the notes after them.", "structure": {"cell": {"a": 3.983, "b": 5.605, "c": 6.849, "beta": 103.64}, "sites": [["La", "1a", 0, 0, 0], ["La", "2n", 0.3857, 0.5, 0.7191], ["Cu", "1c", 0, 0, 0.5], ["O", "2j", 0.5, 0.2546, 0], ["O", "4o", 0.1296, 0.237, 0.3439]], "relaxed_in": "r²SCAN", "starting_structure": "a calculated one, made by putting other elements into a structure from the Materials Project or the Crystallography Open Database and relaxing it with the learned potential PET-OMat"}, "values": {"electron_frohlich_coupling": 4.02, "electron_polaron_binding_meV": 226, "electron_polaron_mass_m_e": null, "hole_frohlich_coupling": 3.71, "hole_polaron_binding_meV": 209, "hole_polaron_mass_m_e": 6.3, "mean_longitudinal_polar_phonon_meV": 54}, "ground_state": {"method": "r²SCAN", "program": "dft", "energy_above_hull_meV_per_atom": 2, "magnetic_order": "none"}, "notes_on_the_results": {"notes": ["ε∞ is 5.31 and ε₀ is 18.4, and 1/ε∞ − 1/ε₀, as a mean over directions, is 0.135. The longitudinal polar modes that screen most lie between 24 and 77 meV. One mean stands for them only roughly.", "Electrons, at the zone-boundary point k = (0, 0.5, 0): the conductivity mass is 2.1, and α uses ⟨√m⟩² = 3.1. Summed over the polar modes, α is 4.02, and with a mean phonon of 53 meV the length √(ħ/2mω) is 4.8 Å. The polaron is bound by 226 meV, and its mass is 12. With the band's anisotropy, the coupling is taken to add to the polaron's mass as α = 5.70 would in a round band. By direction and band, the masses run from about 0.94 to 46 or more, so one mass stands for them only roughly. The polaron's mass counts as no value, since at so strong a coupling it rises steeply with any error in α, and the carrier may trap itself.", "Holes, at the zone-boundary point k = (0.5, 0, 0): the conductivity mass is 2.5, and α uses ⟨√m⟩² = 2.7. Summed over the polar modes, α is 3.71, and with a mean phonon of 53 meV the length √(ħ/2mω) is 5.1 Å. The polaron is bound by 209 meV, and its mass is 6.3. By direction and band, the masses run from about 1.6 to 5.8 or more, so one mass stands for them only roughly. So heavy a carrier, with so short a length, may really be a small polaron, which this model doesn't describe.", "With so narrow a calculated gap, ε∞ and a light band's mass can be far off, and the polarons' values with them.", "The remaining notes are on the crystal's structure and ground state.", "The crystal's relaxation began in space group P-1 with 10 atoms in the primitive cell, and ended within 0.03 Å of the higher symmetry of space group P2/m."]}, "run_times": {"this_property": ["r²SCAN DFPT Γ-point phonons, permittivity and Born charges with their ground state (10 atoms, 144 k-points, 192-point k-mesh for the field's response in a reduced basis): 9.2 min on 16 vCPUs (AMD EPYC).", "r²SCAN single point with band energies, 2 runs (10 atoms, 60 k-points, bands at 105 k-points): 9 s each on 4 vCPUs (AMD EPYC).", "Together these used 2.5 vCPU-hours."]}}